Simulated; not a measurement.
{"formula": "Hf4CoRh3", "space_group": "I4/mmm", "property": "altermagnetism and spin splitting", "method": {"name": "r²SCAN", "program": "dft", "known_error": "Its classing of a given order agreed with a second analysis for all 137 antiferromagnets in our tests, so it is as sure as the calculated order and structure."}, "notes": ["In the calculated order, spins are opposed in half of the Co–Co pairs at 4.61 Å and in all at 6.51 Å. The real crystal's pattern can be another.", "The values leave out spin–orbit coupling.", "The remaining notes are on the crystal's structure and ground state.", "r²SCAN puts the magnetic metals Cr, Fe and Co too low in energy beside many of their compounds, so one that has been made can seem unstable, most of all where that element is among its competing phases.", "r²SCAN can give a metal moments that are too large, or that the real one lacks, and can choose the wrong order."], "caution": "The crystal's structure or ground state is in some doubt; see the notes after the results.", "values": {"is_altermagnet": false, "largest_spin_moment_within_a_sphere_μB": 1.62}, "structure": {"cell": {"a": 4.606, "c": 12.803}, "sites": [["Hf", "8g", 0, 0.5, 0.1236], ["Co", "2a", 0, 0, 0], ["Rh", "2b", 0, 0, 0.5], ["Rh", "4e", 0, 0, 0.2451]], "relaxed_in": "r²SCAN", "starting_structure": "a calculated one from the Alexandria database"}, "ground_state": {"method": "r²SCAN", "program": "dft", "energy_above_hull_meV_per_atom": 55, "magnetic_order": "antiferromagnetic"}, "notes_on_the_results": {"notes": ["It isn't an altermagnet, since a translation takes one spin's atoms to the other's, which makes the two spins' bands the same at every k-point. None of the orders that were searched is one.", "The remaining notes are on the crystal's structure and ground state.", "Against the structure on which the magnetic orders were first compared, the lowest one's relaxation strains the crystal by up to 3.5% and shifts atoms by up to 0.06 Å."]}}